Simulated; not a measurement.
{"material": "amorphous B₁O₀.₃₃N₀.₇₈ on GaN", "family": "amorphous insulators on GaN and silicon carbide", "design": {"channel": "GaN", "host": "B", "guest": null, "share": 0.1, "nitrogen": 0.7}, "what": "one cell of amorphous B₁O₀.₃₃N₀.₇₈", "formula": "B71N55O24", "method": "Quenched from the melt with the learned potential PET-MAD, which also gave the vibrations, and relaxed with its cell in r²SCAN (our DFT code). The gap with vibrations is from one snapshot, so its difference from the gap at rest is noisy. A gap is at Γ. It passes over one filled level for every 20 anions, and up to as many empty ones that are spread over fewer than ten atoms. The optical permittivity is from r²SCAN in VASP.", "check_against_measurements": {"summary": "Barriers for holes were compared with 18 photoemission values from three groups, mostly of simple oxides on GaN. A change of insulator within one group's values was 0.63 eV off, against 1.03 eV for predicting no change, but among the metal oxides alone it was hardly better than predicting no change. Barriers for electrons failed the same check (1.6 eV off, no better than no change), and oxynitrides, the interface's own dipole and the other properties are unchecked.", "properties": {"barrier for holes": {"bar": "missed, with an error in a change of 0.63 eV, where 0.5 was allowed and predicting no change gives 1.03", "least_change_taken_as_resolved": "0.65 eV"}}, "failed": {"barrier for electrons": "an error in a change of 1.63 eV, against a bar of 0.50 and 1.60 for predicting no change"}}, "known_limit": "Against 12 measured cases on GaN and SiC, ten of this method's conduction edges were within about 0.8 eV, as often high as low. MgO's was about 3 eV too low, and that of an oxide of Al and Ti 1.5 eV too high. So a change in the barrier for electrons between insulators was no better than predicting none.", "caveats": ["By our own rule, a cell is partly crystallised if its cations' strongest Bragg peak is over half a perfect crystal's. Glassy ones have 0.15 to 0.4 of it, and some lie between.", "The hybrid's gaps of these glasses can miss those of real films by about 2 eV either way. Silica's is 9.9 eV against a measured 8.9 (Afanas'ev and Stesmans, 2000), and MgO's barriers on GaN are 2.3 eV for holes and 0.1 for electrons, against a measured 1.2 and 2.8 (Supardan and colleagues, 2019)."], "quench_ps": 14.1, "partly_crystallised": false, "density_g_cm3": 1.824, "optical_permittivity_zz": 2.968, "gap_ev": {"r2scan": 3.032, "hse06": 3.931, "dielectric_dependent_pbe0": 5.465, "dielectric_dependent_pbe0_with_vibrations": 5.197}, "cations": {"B": {"anions_around": 2.972, "median_bond_angstrom": 1.444}}, "largest_force_left_ev_angstrom": 0.064, "structure_from_learned_potential": {"lattice_angstrom": [[12.058, 0.0, 0.0], [0.0, 12.058, 0.0], [0.0, 0.0, 12.058]], "sites_fractional": [["B", 0.3198, 0.7595, 0.3504], ["N", 0.3139, 0.6091, 0.1621], ["B", 0.5271, 0.5944, 0.9072], ["N", 0.1202, 0.1778, 0.9476], ["O", 0.304, 0.8564, 0.5725], ["O", 0.3971, 0.0138, 0.4901], ["O", 0.0805, 0.3425, 0.3846], ["N", 0.2871, 0.078, 0.02], ["N", 0.6546, 0.3746, 0.7131], ["O", 0.3666, 0.682, 0.6564], ["B", 0.0595, 0.6743, 0.5881], ["B", 0.7758, 0.089, 0.8163], ["B", 0.9087, 0.0046, 0.504], ["B", 0.7273, 0.4882, 0.1813], ["N", 0.3299, 0.1758, 0.6103], ["O", 0.9641, 0.4258, 0.7688], ["B", 0.4452, 0.4528, 0.4561], ["B", 0.3857, 0.0693, 0.5846], ["B", 0.9924, 0.5961, 0.9527], ["B", 0.3698, 0.338, 0.1648], ["N", 0.6817, 0.5673, 0.6663], ["B", 0.7985, 0.1327, 0.6152], ["N", 0.8151, 0.6862, 0.7548], ["B", 0.7007, 0.679, 0.7158], ["N", 0.2208, 0.738, 0.4191], ["N", 0.4688, 0.3788, 0.1343], ["B", 0.8999, 0.457, 0.2723], ["N", 0.407, 0.0404, 0.6985], ["N", 0.7379, 0.2342, 0.6302], ["N", 0.9983, 0.4131, 0.2197], ["N", 0.4559, 0.3573, 0.404], ["B", 0.1831, 0.1306, 0.0345], ["B", 0.2594, 0.1783, 0.2026], ["O", 0.8231, 0.1159, 0.1924], ["B", 0.895, 0.9661, 0.7052], ["B", 0.0439, 0.5221, 0.7575], ["N", 0.1279, 0.6356, 0.2629], ["B", 0.0526, 0.883, 0.5713], ["B", 0.5492, 0.0034, 0.1772], ["B", 0.3942, 0.8084, 0.6464], ["O", 0.0593, 0.5594, 0.8721], ["N", 0.4271, 0.012, 0.8903], ["O", 0.1561, 0.4934, 0.1182], ["B", 0.7227, 0.3506, 0.6141], ["B", 0.1751, 0.2108, 0.844], ["B", 0.843, 0.9186, 0.9023], ["B", 0.5725, 0.7639, 0.1795], ["N", 0.6438, 0.7828, 0.0923], ["N", 0.0189, 0.7638, 0.1216], ["B", 0.7402, 0.3131, 0.2953], ["N", 0.1198, 0.2933, 0.7772], ["B", 0.0749, 0.9862, 0.3958], ["B", 0.3363, 0.1345, 0.7223], ["B", 0.5268, 0.2732, 0.3455], ["N", 0.89, 0.5571, 0.3412], ["N", 0.5856, 0.8047, 0.2971], ["O", 0.1578, 0.1479, 0.1488], ["O", 0.1225, 0.0435, 0.3122], ["B", 0.8029, 0.6272, 0.2967], ["B", 0.2028, 0.5745, 0.1806], ["B", 0.3634, 0.6944, 0.2329], ["N", 0.9481, 0.9407, 0.5984], ["B", 0.4276, 0.9595, 0.7822], ["B", 0.7686, 0.7124, 0.4813], ["B", 0.1956, 0.8196, 0.5148], ["B", 0.9367, 0.5974, 0.4454], ["B", 0.7587, 0.5357, 0.5823], ["O", 0.0132, 0.0115, 0.155], ["B", 0.3955, 0.6151, 0.5821], ["N", 0.8401, 0.6265, 0.5419], ["N", 0.4648, 0.7106, 0.1658], ["B", 0.4946, 0.0505, 0.9817], ["N", 0.1241, 0.9226, 0.4839], ["N", 0.1773, 0.3245, 0.5745], ["N", 0.4276, 0.8431, 0.7618], ["B", 0.4188, 0.624, 0.0966], ["B", 0.3298, 0.0787, 0.9079], ["B", 0.5265, 0.4697, 0.0752], ["B", 0.9566, 0.7945, 0.0272], ["B", 0.9995, 0.1864, 0.9495], ["O", 0.9764, 0.5312, 0.0514], ["N", 0.9225, 0.9084, 0.0023], ["B", 0.9586, 0.0092, 0.0563], ["B", 0.3706, 0.2651, 0.3903], ["O", 0.5801, 0.5165, 0.8409], ["B", 0.4921, 0.88, 0.3235], ["N", 0.0461, 0.6334, 0.4685], ["B", 0.3583, 0.0432, 0.1126], ["B", 0.4241, 0.081, 0.298], ["O", 0.6587, 0.0201, 0.1569], ["O", 0.7756, 0.0174, 0.9004], ["B", 0.591, 0.7973, 0.5896], ["B", 0.6934, 0.2628, 0.7383], ["O", 0.9062, 0.9041, 0.7972], ["O", 0.9496, 0.2677, 0.8872], ["B", 0.5199, 0.7689, 0.786], ["N", 0.3321, 0.0853, 0.2223], ["N", 0.7626, 0.8134, 0.9106], ["B", 0.7787, 0.1291, 0.4061], ["B", 0.0421, 0.4764, 0.1262], ["B", 0.0087, 0.332, 0.813], ["B", 0.0624, 0.0938, 0.2219], ["N", 0.9963, 0.2023, 0.2532], ["N", 0.6373, 0.4447, 0.117], ["N", 0.3935, 0.8445, 0.3821], ["B", 0.0328, 0.3139, 0.2838], ["N", 0.4847, 0.8359, 0.567], ["B", 0.7314, 0.0623, 0.231], ["B", 0.6321, 0.1774, 0.9133], ["N", 0.4309, 0.5457, 0.5072], ["O", 0.5132, 0.7016, 0.8782], ["B", 0.7009, 0.7987, 0.0039], ["N", 0.7906, 0.4082, 0.2447], ["B", 0.6343, 0.486, 0.7443], ["N", 0.0006, 0.6144, 0.6765], ["N", 0.6738, 0.7814, 0.5031], ["N", 0.8229, 0.0883, 0.5099], ["B", 0.8415, 0.7303, 0.868], ["B", 0.1637, 0.3196, 0.4545], ["N", 0.4513, 0.1838, 0.3533], ["N", 0.2795, 0.1508, 0.8239], ["N", 0.7079, 0.1923, 0.8311], ["N", 0.4688, 0.0039, 0.0904], ["O", 0.7175, 0.0553, 0.3442], ["B", 0.2614, 0.2439, 0.5496], ["N", 0.611, 0.7586, 0.7073], ["B", 0.1492, 0.3683, 0.6833], ["N", 0.7705, 0.7188, 0.3617], ["N", 0.2619, 0.2531, 0.4275], ["O", 0.7475, 0.5981, 0.2003], ["B", 0.6648, 0.7786, 0.3767], ["N", 0.5572, 0.1496, 0.9819], ["N", 0.1104, 0.78, 0.6018], ["B", 0.1333, 0.6662, 0.3842], ["N", 0.4787, 0.558, 0.0129], ["N", 0.8283, 0.0684, 0.712], ["N", 0.8089, 0.235, 0.3538], ["O", 0.769, 0.429, 0.5456], ["O", 0.9386, 0.1106, 0.0023], ["O", 0.1428, 0.4786, 0.7005], ["N", 0.2822, 0.2921, 0.2049], ["B", 0.0668, 0.7061, 0.1946], ["N", 0.5026, 0.9913, 0.2886], ["B", 0.3984, 0.8929, 0.4956], ["B", 0.8914, 0.6465, 0.6712], ["B", 0.5806, 0.3595, 0.1801], ["N", 0.929, 0.7026, 0.9452], ["B", 0.8811, 0.1856, 0.263], ["N", 0.6194, 0.2997, 0.2743], ["O", 0.9588, 0.998, 0.4026]]}, "structure_after_r2scan": {"lattice_angstrom": [[12.344, 0.034, -0.072], [0.034, 12.02, 0.047], [-0.072, 0.047, 11.795]], "sites_fractional": [["B", 0.3225, 0.7621, 0.36], ["N", 0.3184, 0.603, 0.1702], ["B", 0.5248, 0.5992, 0.9063], ["N", 0.1127, 0.1757, 0.9475], ["O", 0.2999, 0.8603, 0.5797], ["O", 0.3873, 0.0258, 0.4959], ["O", 0.089, 0.314, 0.3796], ["N", 0.2713, 0.0694, 0.024], ["N", 0.6597, 0.3752, 0.7161], ["O", 0.3546, 0.6787, 0.6564], ["B", 0.0577, 0.6779, 0.5882], ["B", 0.7813, 0.0879, 0.8199], ["B", 0.9114, 0.0078, 0.5038], ["B", 0.7288, 0.4885, 0.1742], ["N", 0.3437, 0.1962, 0.6203], ["O", 0.9659, 0.4338, 0.7727], ["B", 0.45, 0.4495, 0.4533], ["B", 0.3903, 0.0889, 0.5899], ["B", 0.0007, 0.599, 0.959], ["B", 0.3861, 0.3479, 0.1666], ["N", 0.6871, 0.567, 0.6655], ["B", 0.8039, 0.1338, 0.6168], ["N", 0.8192, 0.6797, 0.7616], ["B", 0.7097, 0.6733, 0.721], ["N", 0.2221, 0.7413, 0.4231], ["N", 0.4783, 0.3706, 0.1141], ["B", 0.8985, 0.4584, 0.2698], ["N", 0.412, 0.0511, 0.7041], ["N", 0.7438, 0.2354, 0.6326], ["N", 0.9975, 0.4108, 0.2268], ["N", 0.4753, 0.3759, 0.3779], ["B", 0.1817, 0.143, 0.0389], ["B", 0.2693, 0.1961, 0.2057], ["O", 0.8189, 0.0995, 0.1877], ["B", 0.8989, 0.9666, 0.7083], ["B", 0.0461, 0.5266, 0.7617], ["N", 0.1347, 0.6308, 0.2661], ["B", 0.0534, 0.8862, 0.575], ["B", 0.5375, 0.0036, 0.1749], ["B", 0.3766, 0.7928, 0.6389], ["O", 0.067, 0.5622, 0.8776], ["N", 0.3827, 0.9688, 0.8886], ["O", 0.1619, 0.4825, 0.1293], ["B", 0.7283, 0.3515, 0.6164], ["B", 0.1657, 0.2067, 0.8431], ["B", 0.846, 0.9153, 0.9064], ["B", 0.562, 0.7696, 0.175], ["N", 0.6334, 0.7852, 0.0874], ["N", 0.0317, 0.7686, 0.1248], ["B", 0.7444, 0.3103, 0.2862], ["N", 0.1155, 0.2968, 0.7804], ["B", 0.076, 0.9934, 0.3999], ["B", 0.3354, 0.1411, 0.7293], ["B", 0.5342, 0.2763, 0.338], ["N", 0.8885, 0.5631, 0.3349], ["N", 0.5757, 0.8089, 0.2959], ["O", 0.178, 0.2011, 0.1404], ["O", 0.1217, 0.0549, 0.3154], ["B", 0.798, 0.6289, 0.2912], ["B", 0.2092, 0.5668, 0.1872], ["B", 0.3635, 0.696, 0.2363], ["N", 0.9513, 0.9431, 0.6], ["B", 0.4181, 0.9594, 0.7745], ["B", 0.7611, 0.7098, 0.4804], ["B", 0.1891, 0.8222, 0.5151], ["B", 0.9362, 0.6034, 0.4404], ["B", 0.7633, 0.5359, 0.5817], ["O", 0.0293, 0.0153, 0.1486], ["B", 0.3783, 0.5984, 0.5904], ["N", 0.8396, 0.63, 0.5404], ["N", 0.4566, 0.7166, 0.1623], ["B", 0.4692, 0.0047, 0.9696], ["N", 0.1249, 0.9284, 0.4876], ["N", 0.1757, 0.3249, 0.5776], ["N", 0.4516, 0.8486, 0.7259], ["B", 0.4171, 0.624, 0.0988], ["B", 0.3015, 0.055, 0.9079], ["B", 0.5329, 0.4691, 0.0655], ["B", 0.9635, 0.7957, 0.0313], ["B", 0.9964, 0.1883, 0.9498], ["O", 0.9874, 0.5346, 0.0598], ["N", 0.9252, 0.9084, 0.007], ["B", 0.9618, 0.0105, 0.0538], ["B", 0.3694, 0.2844, 0.3583], ["O", 0.5836, 0.5252, 0.8407], ["B", 0.4877, 0.885, 0.3307], ["N", 0.0438, 0.64, 0.466], ["B", 0.3463, 0.0419, 0.116], ["B", 0.4242, 0.0908, 0.3001], ["O", 0.6436, 0.0257, 0.1531], ["O", 0.7791, 0.0131, 0.9035], ["B", 0.5956, 0.7942, 0.5984], ["B", 0.6956, 0.2611, 0.7418], ["O", 0.9067, 0.8998, 0.7994], ["O", 0.9475, 0.2727, 0.8885], ["B", 0.5305, 0.7658, 0.781], ["N", 0.3305, 0.0961, 0.2242], ["N", 0.7679, 0.8091, 0.9161], ["B", 0.7773, 0.1266, 0.4028], ["B", 0.0485, 0.4745, 0.1362], ["B", 0.0081, 0.3376, 0.8164], ["B", 0.0484, 0.0911, 0.2312], ["N", 0.9878, 0.1971, 0.242], ["N", 0.641, 0.4439, 0.1069], ["N", 0.3969, 0.8462, 0.4003], ["B", 0.03, 0.3043, 0.2822], ["N", 0.4849, 0.8471, 0.5993], ["B", 0.7223, 0.0582, 0.2274], ["B", 0.6237, 0.1329, 0.8919], ["N", 0.4149, 0.5201, 0.5289], ["O", 0.498, 0.7055, 0.8702], ["B", 0.7015, 0.7983, 0.0065], ["N", 0.7922, 0.4094, 0.2398], ["B", 0.6385, 0.4876, 0.7452], ["N", 0.0002, 0.6201, 0.6778], ["N", 0.6625, 0.776, 0.5033], ["N", 0.8237, 0.0875, 0.5092], ["B", 0.8468, 0.7269, 0.8745], ["B", 0.1716, 0.3202, 0.454], ["N", 0.4564, 0.1932, 0.3516], ["N", 0.2652, 0.1393, 0.8228], ["N", 0.7051, 0.185, 0.8338], ["N", 0.4519, 0.996, 0.0902], ["O", 0.7125, 0.0535, 0.3439], ["B", 0.2763, 0.2669, 0.5561], ["N", 0.6227, 0.7558, 0.7128], ["B", 0.1449, 0.3703, 0.685], ["N", 0.7582, 0.717, 0.3594], ["N", 0.2838, 0.2867, 0.4371], ["O", 0.7454, 0.5994, 0.1918], ["B", 0.655, 0.7768, 0.3734], ["N", 0.5516, 0.0688, 0.9281], ["N", 0.1108, 0.7819, 0.6046], ["B", 0.1356, 0.6682, 0.3859], ["N", 0.4802, 0.5619, 0.0125], ["N", 0.8363, 0.0706, 0.7154], ["N", 0.8107, 0.2295, 0.3452], ["O", 0.7731, 0.4292, 0.5447], ["O", 0.9356, 0.1111, 0.0007], ["O", 0.1399, 0.482, 0.7003], ["N", 0.3171, 0.3034, 0.2374], ["B", 0.0767, 0.7037, 0.196], ["N", 0.4953, 0.9951, 0.2913], ["B", 0.3841, 0.9097, 0.5039], ["B", 0.8924, 0.6459, 0.6742], ["B", 0.5897, 0.3535, 0.167], ["N", 0.9361, 0.7034, 0.9502], ["B", 0.8753, 0.1769, 0.2517], ["N", 0.6268, 0.2935, 0.2628], ["O", 0.9624, 0.0033, 0.4011]]}, "run_times": ["r²SCAN and HSE06 on the channel's crystal in our DFT code (4 atoms): 11 s on 16 vCPUs (Intel Xeon).", "melt, quench and vibrations of the glass with PET-MAD, 6 runs (150 atoms): 3,141 to 7,347 s each on 4 vCPUs (AMD EPYC).", "r²SCAN relaxation of the glass in our DFT code, 6 runs (150 atoms): 185 to 853 s each on 16 vCPUs (AMD EPYC, Intel Xeon).", "levels of the glass in our DFT code, once with HSE06 and twice with dielectric-dependent PBE0, 6 runs (150 atoms): 237 to 1,122 s each on 16 vCPUs (AMD EPYC, Intel Xeon).", "melt and quench of the insulator on the channel with PET-MAD, 10 runs (333 atoms): 747 to 1,973 s each on 16 vCPUs (AMD EPYC, Intel Xeon).", "r²SCAN relaxation of the stack in our DFT code, 10 runs (423 atoms): 616 to 1,355 s each on 16 vCPUs (Intel Xeon)."]}